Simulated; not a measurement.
{"formula": "Ag2HgGeTe2S2", "space_group": "C2", "property": "point defect", "of": {"defect": "Ni on Ge's site"}, "method": {"name": "r²SCAN+rVV10 supercell at one k-point, searched from several starting structures in PBEsol, corrected for its size, and set against HSE06's band edges", "program": "VASP 6.6.1, with our DFT code for the band edges and the permittivity, and pydefect 0.10.1 for the correction", "known_error": "Twenty-nine levels of Ti to Cu, nearly all in tetrahedral semiconductors, were 0.2 eV from measured ones on average, but both in gaps of over 3.5 eV were 0.8 too high; formation energies were 0.5 eV off for Schottky and Frenkel pairs, nearly all in halides, and a like calculation of neutral oxygen vacancies was 0.8 eV off."}, "notes": ["The remaining notes are on the crystal's structure and ground state.", "r²SCAN+rVV10 puts Cu's and Ag's filled d levels too high, so such a compound's gap is typically 0.6 to 1.1 eV too narrow, and can close.", "With spin–orbit coupling a gap in r²SCAN+rVV10 is usually too narrow, so it needn't be nearer the real one than the gap without."], "caution": "Some of these results are doubtful; see the notes after them.", "values": {"host_band_gap_eV": 0.86, "stable_charges": [0, -1, -2], "further_charges_may_be_stable": true, "transition_levels": [{"charges": "0/-1", "above_valence_band_eV": 0.53, "below_conduction_band_eV": 0.33}, {"charges": "-1/-2", "above_valence_band_eV": 0.86, "below_conduction_band_eV": 0.0}], "formation_energy_with_fermi_level_at_valence_band_top_eV": {"0": 1.18, "-1": 1.71, "-2": 2.56, "-3": 4.25}, "formation_energy_with_fermi_level_in_mid_gap_eV": 1.18, "growth_for_these_energies": {"favours_the_defect": "most", "chemical_potentials_from_elements_at_0_K_eV": {"Ni": -0.76, "Ge": -0.56}, "in_equilibrium_with": ["the phases into which the crystal would decompose, in its place", "elemental Te", "solid Ag₂Te from the Materials Project", "solid GeS₂ from the Materials Project", "solid Ni₃S₄ from the Materials Project", "solid Ag₂GeS₃ from our own calculations"]}, "unpaired_electrons": {"0": 2, "-1": null, "-2": 2}}, "structure": {"cell": {"a": 13.286, "b": 5.929, "c": 5.912, "beta": 114.69}, "sites": [["Ag", "4c", 0.245, 0, 0.3191], ["Hg", "2a", 0, 0.4226, 0], ["Ge", "2b", 0, 0.9197, 0.5], ["Te", "4c", 0.139, 0.1829, 0.8427], ["S", "4c", 0.1063, 0.7268, 0.3582]], "relaxed_in": "r²SCAN+rVV10", "starting_structure": "a calculated one from the Open Quantum Materials Database"}, "ground_state": {"method": "r²SCAN+rVV10", "program": "our DFT code", "energy_above_hull_meV_per_atom": 47, "magnetic_order": "none"}, "notes_on_the_results": {"notes": ["Charges from +2 to −4 were calculated, in a supercell of 48 atoms whose images lie 11.2 Å apart. There, at one mean-value k-point, away from Γ, VASP relaxed 35 defect structures with PBEsol, and then, with r²SCAN+rVV10, the best at each charge that the defect held. A relaxation stops, often at its first step in the second functional, once it is predicted to gain under 4 meV more in the first or 8 meV in the second, and that gain is counted. One that runs out of steps may have up to 50 meV left. The size correction (after Kumagai and Oba) uses a static permittivity of 12.4 to 16.5 by axis, from our DFT code's perturbation theory with r²SCAN. That functional gives this crystal a direct gap of only 0.45 eV, so the permittivity is a rough one, from a coarse k-mesh that avoids the points of high symmetry.", "Aligned by the mean electrostatic potential, HSE06's valence-band top lies 0.31 eV below r²SCAN+rVV10's, and its conduction-band bottom 0.15 eV above r²SCAN+rVV10's, whose gap is 0.40 eV with the supercell's settings. These values leave out spin–orbit coupling, which narrows the ground state's gap by 0.11 eV. Unless it is said below, a deep level stays put while those edges move, so its depth changes by that edge's shift.", "At a charge of −2, with two unpaired electrons and 72% of the atoms' spin on one Ni, it has 2 S at 2.18 Å and 2 Te at 2.58 Å, where Ge had 2 S at 2.24 Å and 2 Te at 2.61 Å, and lies 0.3 Å off the site. At a charge of −1, with three unpaired electrons and 52% of the atoms' spin on one Ni, it has 2 S at 2.17 Å and 2 Te at 2.55 Å, where Ge had 2 S at 2.24 Å and 2 Te at 2.61 Å. At a charge of 0, with two unpaired electrons and 61% of the atoms' spin on one Ni, it has 2 S at 2.14 Å and 2 Te at 2.54 Å, where Ge had 2 S at 2.24 Å and 2 Te at 2.61 Å. At a charge of +2, it has 2 S at 2.12 Å and 2 Te at 2.50 Å, where Ge had 2 S at 2.24 Å and 2 Te at 2.61 Å.", "These energies put the crystal 47 meV per atom above its competing phases of other formulas, so it is taken as level with them, which narrows the chemical potentials' range or fixes them.", "At a charge of +2 the defect can capture an electron from the conduction-band bottom, which frees 0.47 eV. Its luminescence isn't settled, since its level (+2/+1) turns on whether one of its orbitals moves with a band edge, which is in doubt, so these numbers are only for information. The atoms then move, by 4.4 amu^½ Å in mass-weighted distance, and give 0.10 eV to phonons, so the emission peaks at 0.37 eV. Of that relaxation, 0.04 eV is the correction for the cell's size, mostly for the ions' polarisation beyond it. The motion and its forces are only those within the cell. They relax too little within the cell for the phonons' energy to be told from noise, but by a classical estimate the band is 0.17 eV wide at half its height at 300 K. As it came, that energy is 18 meV, for a Huang–Rhys factor of 5.4, which is only for information. The two states' parabolas cross 0.36 eV up, which is the classical barrier to capture without light. Any error in HSE06's gap passes into these energies. This capture is at the level (+2/+1), 0.39 eV above the valence-band top and 0.47 eV below the conduction-band bottom. That isn't among the levels above, since the state at a charge of +1 misses being stable by 0.20 eV where it comes nearest. In that state, with one unpaired electron and 64% of the atoms' spin on one Ni, it has 2 S at 2.13 Å and 2 Te at 2.52 Å, where Ge had 2 S at 2.24 Å and 2 Te at 2.61 Å.", "Where Ni has a partly filled d or f shell, its levels are less sure, since r²SCAN misplaces such a shell. The spin isn't settled, since with one unpaired electron the charge of −1 lies only about 0.06 eV higher than with three. That near the conduction-band bottom, and at so high a charge, (−1/−2) may not lie in the gap at all, given the error of the correction for the cell's size.", "The charge +1 misses being stable by 0.20 eV. But its hole is taken to move with the valence-band top from r²SCAN to HSE06, which adds 0.31 eV, while those at +2 aren't, in much the same structure. So it may be stable, and its energy and levels aren't settled. Whether a charge more positive than 0 is stable isn't known, since that turns on an energy that this method can't give.", "These numbers aren't settled, and are only for information. With the Fermi level at the valence-band top, the formation energy came out at 0.80 eV at a charge of +2 and 1.19 eV at +1. Counted from the valence-band top, the runs put the level (+2/0) at 0.19 eV.", "With the Fermi level at the valence-band top, the formation energy is 6.55 eV at a charge of −4. By these runs that charge is never stable, and in a larger cell the defect may not keep it.", "At a charge of −3, where it isn't stable, the last carriers may be the band's own, which only so small a cell holds near the defect. The level (−1/−2) lies inside r²SCAN's own conduction band, and would leave the gap if it moved with that edge to HSE06's. Only the nearest neighbours are listed, so longer bonds may be left out."]}, "run_times": {"this_property": ["Our DFT code, r²SCAN single point, 2 runs (8 atoms): 6 s (48 k-points) and 11 s (200 k-points) on 4 vCPUs.", "Our DFT code, r²SCAN single point with band energies, 4 runs (8 atoms): from 11 s (120 k-points, bands at 10 k-points) to 35 s (120 k-points, bands at 179 k-points) on 4 vCPUs (Intel Xeon), summing to 83 s.", "Our DFT code, HSE06 single point with band energies (8 atoms, 75 k-points, bands at 3 k-points): 81 s on 16 vCPUs (AMD EPYC).", "Our DFT code, HSE06 single point (8 atoms, 75 k-points): 70 s on 16 vCPUs (AMD EPYC).", "Our DFT code, r²SCAN DFPT permittivity and Born charges with their ground state (8 atoms, 42 k-points): 4.3 min on 4 vCPUs (Intel Xeon 6975P-C).", "Our DFT code, r²SCAN DFPT Γ-point phonons with their ground state (8 atoms, 42 k-points): 33 min on 4 vCPUs (Intel Xeon 6975P-C).", "pydefect, finite-size charge corrections, 40 runs: 2 to 4 s each on 4 vCPUs (AMD EPYC), summing to 1.8 min.", "Its runs, timed or not, include those on the perfect crystal, and any on an element, but not those behind its hull of competing phases."]}}